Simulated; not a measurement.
{"series": "recombinative desorption, as a guest atom changes (reaction: Cl* + H* → HCl(g); crystal: Ge; face: (001)-2×1; cover of the other sites: none; at neighbouring atoms of two dimers in one row (Ge–Cl and Ge–H))", "what_changes": "a guest atom", "about": "These values are gathered from the members' own records, and the series may have further members that aren't given here. A pair of members is compared in the methods that have both. The methods disagree on it if two put it in opposite orders, each by more than any stated margin, and it's otherwise too close to tell if one is within that margin. Signs are counted likewise. A percentage is null where the mean size is within the margin. Agreement between methods doesn't show that they're right.", "quantities": [{"quantity": "the barrier from the lowest earlier minimum on the surface to the saddle, in eV", "methods_and_checks": ["Plane-wave PAW DFT on slabs in the DFT code, with no zero-point terms. A learned potential proposed the structures, r²SCAN+rVV10 converged them, and any other method is a single point on those. This sort of step missed our check against measurements. Against 6 measured barriers to the desorption of H₂ from Si, Ge and diamond, and of HCl and HBr from Ge, with zero-point terms added and the lowest of our mechanisms for each, r²SCAN+rVV10 was off by 0.33 eV on average (15% of their mean size), and too high in 4. On the same structures the error was 0.34 eV (15%) in HSE06-D3(BJ), 0.43 eV (19%) in rev-vdW-DF2, 0.49 eV (21%) in RPBE. Of 8 differences over 0.3 eV between those cases, r²SCAN+rVV10 had the right sign in 8, and was off by 0.63 eV (39%) on average. Most of the references rest on desorption peaks with an assumed prefactor, and are uncertain by about 15%. The largest misses, on diamond, are each for one mechanism. RPBE has no dispersion term, so can put a state that dispersion binds, as it does a large adsorbed molecule, far too high. The methods' agreement is therefore also counted without it."], "members": [{"member": "none", "r²SCAN+rVV10": 1.39, "HSE06-D3(BJ)": 1.38, "rev-vdW-DF2": 1.16, "RPBE": 1.2}, {"member": "with one As atom as the first atom's partner in its dimer", "note": "The path rises with no saddle."}, {"member": "with one B atom as the first atom's partner in its dimer", "r²SCAN+rVV10": 1.66, "HSE06-D3(BJ)": 1.72, "rev-vdW-DF2": 1.39, "RPBE": 1.44}, {"member": "with one C atom as the first atom's partner in its dimer", "r²SCAN+rVV10": 1.67, "HSE06-D3(BJ)": 1.66, "rev-vdW-DF2": 1.39, "RPBE": 1.46}, {"member": "with one Ga atom as the first atom's partner in its dimer", "note": "Its own record lists a doubt. Its saddle is very loose, or another motion's.", "r²SCAN+rVV10": 1.89, "HSE06-D3(BJ)": 1.85, "rev-vdW-DF2": 1.55, "RPBE": 1.56}, {"member": "with one P atom as the first atom's partner in its dimer", "r²SCAN+rVV10": 2.0, "HSE06-D3(BJ)": 2.03, "rev-vdW-DF2": 1.57, "RPBE": 1.65}, {"member": "with one Sb atom as the first atom's partner in its dimer", "note": "The path rises with no saddle."}, {"member": "with one Sn atom as the first atom's partner in its dimer", "r²SCAN+rVV10": 1.42, "HSE06-D3(BJ)": 1.41, "rev-vdW-DF2": 1.18, "RPBE": 1.21}], "agreement": {"margin": 0.03, "all methods but RPBE": {"on_each_member's_sign": {"agree": 6, "disagree": 0}, "on_each_pair's_order": {"agree": 12, "disagree": 0, "too_close_to_tell": 3}}, "all methods": {"on_each_member's_sign": {"agree": 6, "disagree": 0}, "on_each_pair's_order": {"agree": 12, "disagree": 0, "too_close_to_tell": 3}}, "HSE06-D3(BJ) against r²SCAN+rVV10": {"on_each_member's_sign": {"agree": 6, "disagree": 0}, "on_each_pair's_order": {"agree": 13, "disagree": 0, "too_close_to_tell": 2}, "mean_difference": 0.00333, "mean_absolute_difference_as_percent_of_the_mean_size": 1.6, "mean_absolute_difference_in_changes_between_members_as_percent_of_their_mean_size": 13.9}, "rev-vdW-DF2 against r²SCAN+rVV10": {"on_each_member's_sign": {"agree": 6, "disagree": 0}, "on_each_pair's_order": {"agree": 12, "disagree": 0, "too_close_to_tell": 3}, "mean_difference": -0.298, "mean_absolute_difference_as_percent_of_the_mean_size": 17.8, "mean_absolute_difference_in_changes_between_members_as_percent_of_their_mean_size": 29.3}, "RPBE against r²SCAN+rVV10": {"on_each_member's_sign": {"agree": 6, "disagree": 0}, "on_each_pair's_order": {"agree": 13, "disagree": 0, "too_close_to_tell": 2}, "mean_difference": -0.252, "mean_absolute_difference_as_percent_of_the_mean_size": 15.1, "mean_absolute_difference_in_changes_between_members_as_percent_of_their_mean_size": 26.2}}}, {"quantity": "the largest rise on the whole way from the reactants to the products, any desorption included, in eV", "methods_and_checks": ["Plane-wave PAW DFT on slabs in the DFT code, with no zero-point terms. A learned potential proposed the structures, r²SCAN+rVV10 converged them, and any other method is a single point on those. This sort of step missed our check against measurements. Against 6 measured barriers to the desorption of H₂ from Si, Ge and diamond, and of HCl and HBr from Ge, with zero-point terms added and the lowest of our mechanisms for each, r²SCAN+rVV10 was off by 0.33 eV on average (15% of their mean size), and too high in 4. On the same structures the error was 0.34 eV (15%) in HSE06-D3(BJ), 0.43 eV (19%) in rev-vdW-DF2, 0.49 eV (21%) in RPBE. Of 8 differences over 0.3 eV between those cases, r²SCAN+rVV10 had the right sign in 8, and was off by 0.63 eV (39%) on average. Most of the references rest on desorption peaks with an assumed prefactor, and are uncertain by about 15%. The largest misses, on diamond, are each for one mechanism. RPBE has no dispersion term, so can put a state that dispersion binds, as it does a large adsorbed molecule, far too high. The methods' agreement is therefore also counted without it."], "members": [{"member": "none", "r²SCAN+rVV10": 1.78, "HSE06-D3(BJ)": 1.71, "rev-vdW-DF2": 1.45, "RPBE": 1.2}, {"member": "with one As atom as the first atom's partner in its dimer", "note": "No saddle was found.", "r²SCAN+rVV10": 2.05, "HSE06-D3(BJ)": 2.01, "rev-vdW-DF2": 1.67, "RPBE": 1.39}, {"member": "with one B atom as the first atom's partner in its dimer", "r²SCAN+rVV10": 1.8, "HSE06-D3(BJ)": 1.76, "rev-vdW-DF2": 1.42, "RPBE": 1.44}, {"member": "with one C atom as the first atom's partner in its dimer", "r²SCAN+rVV10": 1.67, "HSE06-D3(BJ)": 1.66, "rev-vdW-DF2": 1.39, "RPBE": 1.46}, {"member": "with one Ga atom as the first atom's partner in its dimer", "note": "Its own record lists a doubt. Its saddle is very loose, or another motion's.", "r²SCAN+rVV10": 1.89, "HSE06-D3(BJ)": 1.85, "rev-vdW-DF2": 1.55, "RPBE": 1.56}, {"member": "with one P atom as the first atom's partner in its dimer", "note": "The program warned of one of its states in HSE06-D3(BJ).", "r²SCAN+rVV10": 2.12, "HSE06-D3(BJ)": 2.11, "rev-vdW-DF2": 1.71, "RPBE": 1.65}, {"member": "with one Sb atom as the first atom's partner in its dimer", "note": "No saddle was found.", "r²SCAN+rVV10": 2.05, "HSE06-D3(BJ)": 2.01, "rev-vdW-DF2": 1.68, "RPBE": 1.39}, {"member": "with one Sn atom as the first atom's partner in its dimer", "r²SCAN+rVV10": 1.82, "HSE06-D3(BJ)": 1.75, "rev-vdW-DF2": 1.48, "RPBE": 1.21}], "agreement": {"margin": 0.03, "all methods but RPBE": {"on_each_member's_sign": {"agree": 8, "disagree": 0}, "on_each_pair's_order": {"agree": 22, "disagree": 0, "too_close_to_tell": 6}}, "all methods": {"on_each_member's_sign": {"agree": 8, "disagree": 0}, "on_each_pair's_order": {"agree": 14, "disagree": 9, "too_close_to_tell": 5}}, "HSE06-D3(BJ) against r²SCAN+rVV10": {"on_each_member's_sign": {"agree": 8, "disagree": 0}, "on_each_pair's_order": {"agree": 25, "disagree": 0, "too_close_to_tell": 3}, "mean_difference": -0.04, "mean_absolute_difference_as_percent_of_the_mean_size": 2.1, "mean_absolute_difference_in_changes_between_members_as_percent_of_their_mean_size": 13.5}, "rev-vdW-DF2 against r²SCAN+rVV10": {"on_each_member's_sign": {"agree": 8, "disagree": 0}, "on_each_pair's_order": {"agree": 22, "disagree": 0, "too_close_to_tell": 6}, "mean_difference": -0.354, "mean_absolute_difference_as_percent_of_the_mean_size": 18.6, "mean_absolute_difference_in_changes_between_members_as_percent_of_their_mean_size": 24.6}, "RPBE against r²SCAN+rVV10": {"on_each_member's_sign": {"agree": 8, "disagree": 0}, "on_each_pair's_order": {"agree": 15, "disagree": 8, "too_close_to_tell": 5}, "mean_difference": -0.485, "mean_absolute_difference_as_percent_of_the_mean_size": 25.6, "mean_absolute_difference_in_changes_between_members_as_percent_of_their_mean_size": 106.4}}}, {"quantity": "the reaction energy, in eV", "methods_and_checks": ["Plane-wave PAW DFT on slabs in the DFT code, with no zero-point terms. A learned potential proposed the structures, r²SCAN+rVV10 converged them, and any other method is a single point on those. This sort of step missed our check against measurements. Against 6 measured barriers to the desorption of H₂ from Si, Ge and diamond, and of HCl and HBr from Ge, with zero-point terms added and the lowest of our mechanisms for each, r²SCAN+rVV10 was off by 0.33 eV on average (15% of their mean size), and too high in 4. On the same structures the error was 0.34 eV (15%) in HSE06-D3(BJ), 0.43 eV (19%) in rev-vdW-DF2, 0.49 eV (21%) in RPBE. Of 8 differences over 0.3 eV between those cases, r²SCAN+rVV10 had the right sign in 8, and was off by 0.63 eV (39%) on average. Most of the references rest on desorption peaks with an assumed prefactor, and are uncertain by about 15%. The largest misses, on diamond, are each for one mechanism. RPBE has no dispersion term, so can put a state that dispersion binds, as it does a large adsorbed molecule, far too high. The methods' agreement is therefore also counted without it."], "members": [{"member": "none", "r²SCAN+rVV10": 1.78, "HSE06-D3(BJ)": 1.71, "rev-vdW-DF2": 1.45, "RPBE": 1.13}, {"member": "with one As atom as the first atom's partner in its dimer", "r²SCAN+rVV10": 2.05, "HSE06-D3(BJ)": 2.01, "rev-vdW-DF2": 1.67, "RPBE": 1.39}, {"member": "with one B atom as the first atom's partner in its dimer", "r²SCAN+rVV10": 1.8, "HSE06-D3(BJ)": 1.76, "rev-vdW-DF2": 1.42, "RPBE": 1.15}, {"member": "with one C atom as the first atom's partner in its dimer", "r²SCAN+rVV10": 1.65, "HSE06-D3(BJ)": 1.54, "rev-vdW-DF2": 1.27, "RPBE": 0.97}, {"member": "with one Ga atom as the first atom's partner in its dimer", "note": "Its own record lists a doubt.", "r²SCAN+rVV10": 1.87, "HSE06-D3(BJ)": 1.85, "rev-vdW-DF2": 1.49, "RPBE": 1.22}, {"member": "with one P atom as the first atom's partner in its dimer", "note": "The program warned of one of its states in HSE06-D3(BJ).", "r²SCAN+rVV10": 2.12, "HSE06-D3(BJ)": 2.11, "rev-vdW-DF2": 1.71, "RPBE": 1.49}, {"member": "with one Sb atom as the first atom's partner in its dimer", "r²SCAN+rVV10": 2.05, "HSE06-D3(BJ)": 2.01, "rev-vdW-DF2": 1.68, "RPBE": 1.39}, {"member": "with one Sn atom as the first atom's partner in its dimer", "r²SCAN+rVV10": 1.82, "HSE06-D3(BJ)": 1.75, "rev-vdW-DF2": 1.48, "RPBE": 1.15}], "agreement": {"margin": 0.03, "all methods but RPBE": {"on_each_member's_sign": {"agree": 8, "disagree": 0}, "on_each_pair's_order": {"agree": 22, "disagree": 0, "too_close_to_tell": 6}}, "all methods": {"on_each_member's_sign": {"agree": 8, "disagree": 0}, "on_each_pair's_order": {"agree": 22, "disagree": 0, "too_close_to_tell": 6}}, "HSE06-D3(BJ) against r²SCAN+rVV10": {"on_each_member's_sign": {"agree": 8, "disagree": 0}, "on_each_pair's_order": {"agree": 25, "disagree": 0, "too_close_to_tell": 3}, "mean_difference": -0.05, "mean_absolute_difference_as_percent_of_the_mean_size": 2.6, "mean_absolute_difference_in_changes_between_members_as_percent_of_their_mean_size": 19.1}, "rev-vdW-DF2 against r²SCAN+rVV10": {"on_each_member's_sign": {"agree": 8, "disagree": 0}, "on_each_pair's_order": {"agree": 22, "disagree": 0, "too_close_to_tell": 6}, "mean_difference": -0.371, "mean_absolute_difference_as_percent_of_the_mean_size": 19.6, "mean_absolute_difference_in_changes_between_members_as_percent_of_their_mean_size": 14.5}, "RPBE against r²SCAN+rVV10": {"on_each_member's_sign": {"agree": 8, "disagree": 0}, "on_each_pair's_order": {"agree": 24, "disagree": 0, "too_close_to_tell": 4}, "mean_difference": -0.656, "mean_absolute_difference_as_percent_of_the_mean_size": 34.7, "mean_absolute_difference_in_changes_between_members_as_percent_of_their_mean_size": 9.0}}}]}